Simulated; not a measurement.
{"formula": "GaSb", "space_group": "F-43m", "property": "the optical frequencies, with the atoms that move in each", "method": {"name": "lattice dynamics at Γ, starting from the crystal as relaxed in r²SCAN0", "program": "our DFT code", "run_in": "r²SCAN0", "as_run": ["Our DFT code calculated the vibrations at Γ by perturbation theory in r²SCAN0, for the relaxed crystal."], "in_general": "The harmonic frequencies at the zone centre of the primitive cell are calculated in the ground state's own method and magnetic order, for a metal or an insulator. They leave out the longitudinal shift, anharmonicity and the rest of the zone, so they can't show that a crystal is stable. Against 15 or more crystals' measurements, r²SCAN's and HSE06's highest frequency was typically 2 or 3% off, more if soft. Our DFT code gives the force constants, or VASP the forces on displaced atoms, from which our own scripts take them. The scripts impose the crystal's symmetry and the acoustic sum rule, and find the modes."}, "notes": ["Our DFT code calculated the vibrations at Γ by perturbation theory in r²SCAN0, for the relaxed crystal."], "structure": {"cell": {"a": 6.096}, "sites": [["Ga", "4a", 0, 0, 0], ["Sb", "4c", 0.25, 0.25, 0.25]], "relaxed_in": "r²SCAN0", "starting_structure": "a calculated one from the Materials Project"}, "values": {"lowest_optical_vibration_at_Γ_in_cm⁻¹": 233, "highest_vibration_at_Γ_without_the_longitudinal_shift_in_cm⁻¹": 233}, "notes_on_the_results": {"notes": ["Optical vibrations at Γ in cm⁻¹: 233 (×3). Its kinetic energy is 64% Ga and 36% Sb. In a polar crystal these are the transverse frequencies.", "Each element's frequency in cm⁻¹, if one of its atoms moved in every primitive cell, all in step, with the other atoms held, as a root mean square over sites and directions: Ga 186 and Sb 140. The root mean square of all the frequencies at Γ, with the three acoustic ones as zero, is 165 cm⁻¹."]}, "run_times": {"this_calculation": ["Our DFT code, r²SCAN0 DFPT Γ-point phonons with their ground state (2 atoms, 9×9×9 k-mesh): 3.1 min on 32 vCPUs (Intel Xeon)."]}}